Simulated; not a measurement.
{"material": "amorphous Zn₅₅Sn₄₅ oxide", "family": "amorphous oxide semiconductors", "design": {"base": "Zn", "second": "Sn", "second_percent": 45, "third": null, "third_percent": 0, "fourth": null, "fourth_percent": 0}, "nominal_atomic_percent": {"O": 59.18, "Sn": 18.37, "Zn": 22.45}, "method": "One cell of this glass, which learned potentials quenched from the melt and DFT then relaxed. One cell's values scatter about the glass's. Springs kept the hot anions from pairing. So fast a quench leaves more disorder than a real glass has, and the composition may really crystallise or unmix. VASP then calculated the cells in r²SCAN+rVV10 at one k-point, without spin. A cell counts as relaxed if no force is over 0.15 eV/Å. A learned potential proposes how the ions follow a strain or a field, and directions in which it slides are pinned. That can leave one cell's modulus a fifth too high. The moduli are Voigt's averages, an upper bound. Neighbours are counted within 1.32 times the cation's usual distance to its three nearest anions, and their means are over the cations. The mean bond length averages each kind of bond's median. The formation energy is from the elements' crystals and molecules, whose runs had their own cutoff and k-meshes, with no correction. The electrons' responses are plain r²SCAN's. The spectrum is of independent electrons on a finer mesh, with the empty bands raised by HSE06's shift. Tauc's line is fitted where α is 30,000 to 200,000 per cm, and no gap is given where it ends well below the cells' lowest transitions. The index is at 633 nm, from ε∞ in a finite field, with that spectrum's dispersion.", "check_against_measurements": {"summary": "Against measurements on dense films and bulk glasses of oxides and oxynitrides, this method's mean error, and its root-mean-square error in a change, were: density 1% low and 5% (45 cases); Young's modulus 18% low and 21% (29 cases); index 1% high and 3% (34 cases); dielectric constant κ 3% low and 37% (76 cases); Tauc gap 13% low and 23% (31 cases, and 1 with no value). Over amorphous materials of all sorts, they were 1% high and 2% for 50 bond lengths, and 1% high and 13% for 53 coordination numbers. No formation energy or thermal conductivity was compared.", "properties": {"density": {"bar": "met", "least_change_taken_as_resolved": "12%"}, "Young's modulus": {"bar": "missed, with an error in a change of 21% (23% among films), against a bar of 11% and 64% for predicting no change", "least_change_taken_as_resolved": "26%"}, "refractive index": {"bar": "missed, with an error in a change of 4.1% among films, against a bar of 3.5% and 19% for predicting no change", "least_change_taken_as_resolved": "7%"}, "dielectric constant κ": {"bar": "missed, with an error in a change of 37% (45% among films), against a bar of 15% and 90% for predicting no change", "least_change_taken_as_resolved": "57%"}, "mean bond length": {"bar": "missed, with an error in a change of 2.7% among films, against a bar of 2% and 22% for predicting no change", "least_change_taken_as_resolved": "4%"}, "mean coordination number": {"bar": "missed, with an error in a change of 13% (15% among films), against a bar of 10% and 69% for predicting no change", "least_change_taken_as_resolved": "17%"}}}, "atoms_in_the_cell": {"O": 58, "Sn": 18, "Zn": 22}, "density_g_per_cm3": 6.276, "youngs_modulus_gpa": 126.306, "mean_coordination": 5.025, "mean_bond_length_angstrom": 2.038, "formation_energy_ev_per_atom": -1.69, "bulk_modulus_gpa": 126.999, "shear_modulus_gpa": 47.332, "failures": [], "structure_from_the_learned_potential": {"cubic_cell_side_angstrom": 10.616, "positions_angstrom": {"O": [[0.152, 9.977, 3.251], [8.57, 4.653, 4.79], [6.497, 3.563, 9.584], [0.582, 0.402, 5.657], [9.038, 5.028, 1.645], [0.298, 6.988, 1.804], [9.901, 7.971, 4.55], [9.122, 2.689, 10.063], [3.783, 10.183, 9.582], [2.225, 1.409, 0.438], [4.317, 2.356, 9.262], [7.303, 7.027, 4.317], [2.143, 6.0, 6.777], [6.841, 2.441, 4.161], [2.175, 7.758, 3.984], [1.056, 10.594, 8.753], [8.072, 7.83, 6.815], [5.601, 8.799, 1.088], [2.375, 7.358, 8.979], [9.493, 2.515, 3.132], [6.288, 5.569, 7.353], [4.998, 0.989, 1.852], [7.792, 0.181, 2.269], [0.621, 5.114, 4.285], [4.563, 1.333, 4.719], [5.913, 9.905, 7.101], [4.605, 7.249, 6.036], [7.194, 2.955, 1.436], [1.141, 2.589, 8.505], [8.912, 0.341, 7.999], [4.687, 7.021, 3.287], [2.846, 9.83, 5.257], [5.66, 9.318, 3.798], [6.632, 0.75, 10.105], [10.389, 8.051, 9.622], [5.242, 7.62, 8.918], [3.325, 6.364, 1.032], [2.281, 9.278, 1.115], [6.136, 6.095, 1.269], [9.877, 5.726, 7.012], [3.335, 4.243, 3.574], [7.842, 0.236, 5.014], [2.063, 1.348, 3.092], [3.187, 1.244, 7.045], [0.412, 5.515, 9.703], [10.014, 0.108, 0.628], [0.657, 8.456, 6.972], [4.269, 4.225, 6.164], [4.28, 3.619, 1.147], [7.584, 8.894, 9.427], [6.37, 2.315, 7.206], [3.881, 5.07, 8.954], [6.018, 4.739, 3.662], [8.315, 8.011, 1.524], [9.486, 2.575, 6.485], [1.344, 4.038, 1.022], [8.19, 6.01, 9.721], [1.556, 2.926, 5.522]], "Sn": [[1.116, 0.236, 1.645], [2.493, 1.215, 5.105], [4.026, 8.416, 4.554], [6.538, 7.671, 2.574], [9.624, 6.68, 0.311], [4.578, 5.231, 2.274], [5.235, 3.827, 8.032], [0.555, 6.797, 8.047], [6.227, 0.612, 3.498], [2.348, 4.722, 5.273], [3.822, 6.674, 7.769], [0.918, 8.999, 5.127], [7.874, 3.9, 3.072], [0.018, 1.257, 7.436], [2.658, 1.272, 9.029], [7.185, 7.138, 8.439], [5.564, 2.292, 0.335], [8.954, 6.52, 5.469]], "Zn": [[2.133, 7.545, 2.042], [1.997, 9.103, 9.619], [8.825, 1.645, 1.141], [5.974, 5.918, 5.36], [5.025, 3.254, 4.617], [4.901, 7.191, 0.135], [9.757, 8.396, 2.697], [9.29, 0.633, 3.77], [5.679, 9.87, 8.979], [10.266, 3.472, 4.948], [5.037, 0.87, 6.703], [7.986, 4.256, 10.59], [2.369, 5.234, 10.341], [9.562, 9.789, 9.449], [7.356, 9.76, 0.605], [0.259, 3.475, 10.015], [7.756, 9.749, 6.607], [7.772, 2.088, 5.867], [0.35, 4.963, 2.4], [7.735, 1.847, 8.813], [2.626, 2.816, 1.88], [4.118, 10.133, 0.934]]}}, "structure_relaxed_by_dft": {"cubic_cell_side_angstrom": 10.601, "positions_angstrom": {"O": [[0.17, 9.965, 3.246], [8.545, 4.647, 4.792], [6.49, 3.552, 9.56], [0.565, 0.408, 5.65], [9.015, 5.024, 1.646], [0.29, 6.984, 1.806], [9.873, 7.982, 4.539], [9.109, 2.667, 10.049], [3.777, 10.164, 9.57], [2.224, 1.411, 0.437], [4.299, 2.355, 9.256], [7.308, 7.012, 4.287], [2.145, 5.98, 6.783], [6.838, 2.44, 4.154], [2.17, 7.72, 3.996], [1.047, 10.567, 8.738], [8.045, 7.802, 6.788], [5.594, 8.788, 1.083], [2.383, 7.346, 8.965], [9.484, 2.517, 3.129], [6.248, 5.571, 7.348], [4.989, 0.994, 1.853], [7.791, 0.171, 2.267], [0.602, 5.134, 4.289], [4.555, 1.332, 4.704], [5.897, 9.871, 7.078], [4.588, 7.243, 6.023], [7.179, 2.948, 1.432], [1.145, 2.587, 8.5], [8.894, 0.34, 7.979], [4.686, 7.007, 3.287], [2.835, 9.821, 5.234], [5.644, 9.31, 3.779], [6.616, 0.743, 10.088], [10.383, 8.035, 9.603], [5.238, 7.62, 8.904], [3.322, 6.353, 1.034], [2.287, 9.264, 1.133], [6.131, 6.083, 1.262], [9.859, 5.721, 7.009], [3.317, 4.247, 3.563], [7.836, 0.234, 5.011], [2.05, 1.357, 3.093], [3.184, 1.24, 7.034], [0.412, 5.498, 9.694], [10.007, 0.096, 0.626], [0.646, 8.435, 6.954], [4.254, 4.209, 6.159], [4.275, 3.618, 1.143], [7.587, 8.883, 9.398], [6.35, 2.306, 7.187], [3.876, 5.055, 8.95], [6.002, 4.731, 3.661], [8.305, 8.004, 1.502], [9.472, 2.59, 6.483], [1.339, 4.025, 1.033], [8.178, 5.993, 9.703], [1.552, 2.934, 5.513]], "Sn": [[1.121, 0.241, 1.642], [2.487, 1.221, 5.098], [4.019, 8.405, 4.543], [6.534, 7.666, 2.561], [9.61, 6.673, 0.308], [4.573, 5.226, 2.27], [5.218, 3.808, 8.017], [0.567, 6.78, 8.04], [6.228, 0.613, 3.491], [2.336, 4.733, 5.257], [3.832, 6.655, 7.762], [0.913, 8.991, 5.114], [7.857, 3.903, 3.065], [0.013, 1.269, 7.428], [2.652, 1.259, 9.015], [7.18, 7.125, 8.426], [5.551, 2.289, 0.331], [8.957, 6.511, 5.451]], "Zn": [[2.127, 7.521, 2.045], [2.001, 9.079, 9.625], [8.806, 1.628, 1.142], [5.975, 5.924, 5.348], [5.024, 3.25, 4.621], [4.885, 7.188, 0.129], [9.736, 8.407, 2.682], [9.297, 0.635, 3.786], [5.667, 9.847, 8.961], [10.248, 3.471, 4.938], [5.036, 0.859, 6.672], [7.974, 4.245, 10.575], [2.373, 5.209, 10.333], [9.575, 9.783, 9.426], [7.352, 9.746, 0.591], [0.257, 3.468, 10.011], [7.753, 9.731, 6.603], [7.764, 2.092, 5.863], [0.342, 4.958, 2.401], [7.722, 1.835, 8.794], [2.632, 2.816, 1.894], [4.116, 10.116, 0.942]]}}, "run_times": ["melt and quench on the learned potential PET-MAD-S 1.6 (with VASP's single points, to correct its pressure), 6 runs (98 atoms): 2,356 to 4,355 s each on 16 vCPUs (AMD EPYC, Intel Xeon).", "r²SCAN+rVV10 relaxation in VASP, 6 runs (98 atoms): 884 to 2,362 s each on 16 vCPUs (AMD EPYC).", "r²SCAN response to a field in VASP, 4 runs (98 atoms): 2,636 to 3,331 s each on 16 vCPUs (AMD EPYC).", "r²SCAN+rVV10 force constants in VASP, 4 runs (98 atoms): 1,754 to 3,045 s each on 16 vCPUs (AMD EPYC, Intel Xeon).", "r²SCAN+rVV10 elastic constants in VASP, 6 runs (98 atoms): 2,333 to 3,837 s each on 16 vCPUs (AMD EPYC, Intel Xeon).", "HSE06 levels in VASP, 4 runs (98 atoms): 270 to 397 s each on 16 vCPUs (AMD EPYC).", "r²SCAN optical spectrum in VASP, 4 runs (98 atoms): 1,250 to 2,100 s each on 16 vCPUs (AMD EPYC, Intel Xeon)."]}